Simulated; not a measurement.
{"formula": "Rb3SmBi2Te6", "space_group": "C2/m", "property": "band gap", "method": {"name": "HSE06, without phonons or spin–orbit coupling", "program": "our DFT code", "known_error": "In our tests on 56 compounds of Tl, Pb or Bi, HSE06 without spin–orbit coupling missed the measured gap by 0.5 eV on average, and was usually too wide."}, "notes": ["Spin–orbit coupling, which is left out, may narrow this gap.", "In our tests on 266 insulators with bismuth, it took 0.45 eV off the gap in the median, and up to 1.7.", "Real 4f levels can lie within the gap, and absorb light below it.", "The gap with spin–orbit coupling isn't calculated, since our PAW files with 4f electrons in the core are only scalar-relativistic.", "Coordinates of k are in the reciprocal axes of the conventional cell.", "The remaining notes are on the crystal's structure and ground state.", "Sm is calculated as trivalent, with its 4f electrons held in the core, so their moment and levels are left out. Its PAW file is pslibrary's, regenerated with an added f projector that was set by agreement with VASP.", "Sm's empty 4f level may really lie below the conduction band, and narrow the gap."], "values": {"band_gap_eV": 2.31, "gap_type": "indirect", "valence_top_at": "zone-boundary point k = (0, 1, 0.5)", "conduction_bottom_at": "zone-boundary point k = (0, 0, 0.5)", "least_direct_gap_eV": 2.45, "least_direct_gap_at": "zone-boundary point k = (0, 0, 0.5)", "band_gap_with_spin_orbit_eV": null}, "structure": {"cell": {"a": 7.919, "b": 13.715, "c": 8.851, "beta": 107.35}, "sites": [["Rb", "2a", 0, 0, 0], ["Rb", "4g", 0, 0.3329, 0], ["Sm", "2d", 0, 0.5, 0.5], ["Bi", "4h", 0, 0.1666, 0.5], ["Te", "4i", 0.2348, 0, 0.7051], ["Te", "8j", 0.2351, 0.3332, 0.7049]], "relaxed_in": "r²SCAN+rVV10", "starting_structure": "a calculated one from the Alexandria database"}, "ground_state": {"method": "r²SCAN+rVV10", "program": "our DFT code", "energy_above_hull_meV_per_atom": 5, "band_gap_eV": 2.08, "magnetic_order_without_4f_moments": "none"}, "run_times": {"this_property": ["Our DFT code, HSE06 single point with band energies (12 atoms, 3×3×3 k-mesh, bands at 9 k-points): 2.5 min on 16 vCPUs (AMD EPYC)."]}}